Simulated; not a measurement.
{"formula": "Rb2Zr(PO4)2", "space_group": "P-3", "property": "spin–orbit splittings at the band edges", "method": {"name": "r²SCAN with spin–orbit coupling", "program": "dft", "known_error": "In our tests on 11 semiconductors with no atom heavier than tellurium, r²SCAN's split-off energies were typically 5% under the measured ones (in Carrier and Wei, arXiv:cond-mat/0403409), while its gaps are usually too narrow, and its spin splittings have had only one test against measurement (Sakano et al., arXiv:1205.3005)."}, "notes": ["The bands, and so the gap, were made self-consistent with spin–orbit coupling, with no atom moved.", "The crystal has an inversion, which with time reversal keeps every level twofold, so no band's spins are split.", "The remaining notes are on the crystal's structure and ground state.", "The gap in r²SCAN is typically 20 to 30% too narrow, by our tests."], "structure": {"cell": {"a": 5.303, "c": 9.234}, "sites": [["Rb", "2d", "1/3", "2/3", 0.3454], ["Zr", "1a", 0, 0, 0], ["P", "2d", "1/3", "2/3", 0.8116], ["O", "2d", "1/3", "2/3", 0.6479], ["O", "6g", 0.1117, 0.3608, 0.8695]], "relaxed_in": "r²SCAN", "starting_structure": "a calculated one, made by putting other elements into a structure from the Materials Project or the Crystallography Open Database and relaxing it with the learned potential PET-OMat"}, "values": {"r²SCAN_gap_without_the_coupling_eV": 5.21, "r²SCAN_gap_with_the_coupling_eV": 5.19, "valence_top_at": "A", "conduction_bottom_at": "Γ", "valence_spin_splitting_meV": 0, "valence_spin_splitting_coefficient_α_eV_Å": 0, "conduction_spin_splitting_meV": 0, "conduction_spin_splitting_coefficient_α_eV_Å": 0}, "ground_state": {"method": "r²SCAN", "program": "dft", "energy_above_hull_meV_per_atom": 0, "magnetic_order": "none"}, "notes_on_the_results": {"notes": ["Without the coupling, the conduction edge at Γ has three levels within 154 meV. With it, the second pair of levels there lies 145 meV higher than the first, and the third 200 meV higher. The closest fit to one threefold level has a split-off energy of 96 meV. That doesn't count as a value, since without the coupling another level lies only 232 meV beyond them, and may be among those pairs.", "Without the coupling, the valence edge isn't a threefold level that lies clear of the other bands, so it gets no split-off energy."]}, "run_times": {"this_property": ["r²SCAN+SOC single point with band energies (13 atoms, 48 k-points, with a search for the band edges over many further k-points): 10 s on 16 vCPUs (AMD EPYC)."]}}